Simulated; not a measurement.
{"formula": "C18H4Cl4N4S4", "space_group": "P-1", "property": "effective masses", "method": {"name": "r²SCAN+rVV10 without spin–orbit coupling or phonons, as the bare bands' conductivity masses, averaged over each edge's carriers at 300 K", "program": "The DFT code and BoltzTraP2 26.3.1", "known_error": "We have no test on crystals of molecules, whose masses depend strongly on the functional, and whose real carriers often hop as small polarons."}, "notes": ["A carrier's mass is the harmonic mean over directions.", "The distance to the next band is the least at one k-point, among the states within 0.1 eV of the edge.", "Values are capped at 50 mₑ. A heavier mass is only rough, and the interpolation's noise can make it far too light.", "Coordinates of k are in the reciprocal axes of the conventional cell."], "caution": "Some of these results are doubtful; see the notes after them.", "structure": {"cell": {"a": 6.064, "b": 7.554, "c": 10.287, "alpha": 87.89, "beta": 78.63, "gamma": 78.41}, "sites": [["C", "2i", 0.0013, 0.0335, 0.0599], ["C", "2i", 0.1089, 0.6054, 0.2886], ["C", "2i", 0.1116, 0.7103, 0.506], ["C", "2i", 0.1145, 0.8101, 0.7106], ["C", "2i", 0.1227, 0.3061, 0.6999], ["C", "2i", 0.1209, 0.198, 0.4833], ["C", "2i", 0.121, 0.0997, 0.2779], ["C", "2i", 0.224, 0.6117, 0.3906], ["C", "2i", 0.2359, 0.208, 0.5878], ["H", "2i", 0.4001, 0.5405, 0.3834], ["H", "2i", 0.4129, 0.1386, 0.5795], ["N", "2i", 0.2279, 0.7167, 0.6061], ["N", "2i", 0.2357, 0.1023, 0.372], ["S", "2i", 0.2412, 0.8317, 0.8455], ["S", "2i", 0.2485, 0.9901, 0.128], ["Cl", "2i", 0.2491, 0.4907, 0.1446], ["Cl", "2i", 0.2677, 0.3238, 0.8252]], "relaxed_in": "r²SCAN+rVV10", "starting_structure": "a measured one from the Crystallography Open Database"}, "values": {"electron_mass_mₑ": 1.6, "electron_masses_by_direction_mₑ": {"at 5° from [011]": 0.62, "at 23° from [01−1]": 3.6, "normal to the bc plane": "over 50"}, "electron_density_of_states_mass_mₑ": 4.4, "effective_density_of_conduction_states_at_300_K_per_cm3": 2.3e+20, "conduction_bottom_at": "zone-boundary point k = (0.5, 0, 0)", "distance_to_the_next_conduction_band_eV": 0.19, "hole_mass_mₑ": 1.2, "hole_masses_by_direction_mₑ": {"at 9° from [011]": 0.47, "at 22° from the normal to the bc plane": 3.2, "at 25° from [1−10]": 7.4}, "hole_density_of_states_mass_mₑ": 2.1, "effective_density_of_valence_states_at_300_K_per_cm3": 7.8e+19, "valence_top_at": "zone-boundary point k = (0, 0.5, −0.5)", "distance_to_the_next_valence_band_eV": 1.32}, "ground_state": {"method": "r²SCAN+rVV10", "program": "dft", "energy_above_hull_meV_per_atom": 263, "magnetic_order": "none"}, "notes_on_the_results": {"notes": ["Electrons, whose edge lies at the zone-boundary point k = (0.5, 0, 0): 0.62 mₑ at 5° from [011], 3.57 at 23° from [01−1] and 67 normal to the bc plane, with a harmonic mean of 1.56. Their density-of-states mass, with all bands and valleys, is 4.43 mₑ. At the edge's own wavevector, the next band lies 0.31 eV higher. Among the states within 0.1 eV of the edge, that vertical distance falls to about 0.19 eV.", "HSE06 puts the conduction bottom at Γ, so the electrons' masses may differ from these.", "The remaining notes are on the crystal's structure and ground state.", "In our tests on crystals of molecules, so narrow a gap in r²SCAN+rVV10 was typically 25 to 40% narrower than HSE06's, which may itself be too narrow."]}, "run_times": {"this_property": ["r²SCAN+rVV10 single point with band energies, 5 runs (34 atoms, 24 k-points): from 14 s (bands at 71 k-points) to 32 s (bands at 320 k-points) on 16 vCPUs, summing to 1.9 min.", "BoltzTraP2, band interpolation and Boltzmann transport (34 atoms, 3 bands, 589 irreducible k-points): 5 s on 4 vCPUs (AMD EPYC).", "Together these used 31 vCPU-minutes."]}}